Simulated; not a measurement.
{"formula": "La2Zn7Ga", "space_group": "P-4m2", "property": "relaxed structure and formation energy", "method": {"name": "r²SCAN", "program": "dft", "known_error": "On alloys and other crystals with few anions or none in our tests, it missed measured formation enthalpies by 0.05 eV per atom and volumes by 1.5% on average. Its competing phases and elements may have used any of our builds. Put on one zero, their energies agreed within 0.13 meV per atom in nine of ten, but about one magnetic run in fifty ended in another state."}, "notes": ["A learned potential took the relaxation's first steps, and DFT finished it. No distortion of lower symmetry was looked for, except any that an order of spins or orbitals brings, so the crystal may be unstable against one.", "The hull is built from a list of measured and predicted phases of these elements, in the same method. Most of those were relaxed by a learned potential and then loosely by DFT, which in a few left the potential's cell as it was.", "The states at the Fermi level are averaged over about 0.1 eV.", "A label such as Zn1 counts that element's sites, in the structure's order.", "The formation energy is relative to double hcp La, hcp Zn and α-Ga.", "Our list of phases has no other structure of this formula, so none was compared."], "values": {"formation_energy_eV_per_atom": -0.42, "energy_above_hull_meV_per_atom": 14, "cohesive_energy_eV_per_atom": 2.52, "band_gap_eV": 0.0, "states_at_fermi_level_per_eV_per_atom": 0.53, "unenhanced_sommerfeld_coefficient_mJ_per_K2_per_mol_of_atoms": 1.26, "density_g_per_cm3": 6.89, "volume_Å3_per_atom": 19.4, "magnetic_order": "none", "dimensions_of_bonding": 3, "is_polar": false, "nearest_neighbours_Å": {"Zn–Zn": 2.49, "Zn–Ga": 2.56, "La–Zn": 3.3}, "neighbours": {"La": "14 Zn at 3.30 to 3.38 Å and 2 Ga at 3.38 Å", "Zn1 and Zn2": "8 Zn (4 at 2.54 and 4 at 3.06 Å) and 4 La at 3.37 Å [distorted cuboctahedron]", "Zn3": "4 Zn at 2.56 Å, 4 Ga at 3.06 Å and 4 La at 3.38 Å [distorted cuboctahedron]", "Zn4": "3 Zn (1 at 2.49 and 2 at 2.56 Å), 2 Ga at 2.56 Å and 4 La at 3.30 Å", "Zn5": "5 Zn (1 at 2.49 and 4 at 2.54 Å) and 4 La at 3.31 Å", "Ga": "8 Zn (4 at 2.56 and 4 at 3.06 Å) and 4 La at 3.38 Å [distorted cuboctahedron]"}, "lowest_mixture_of_other_formulas": [{"formula": "LaZn4", "space_group": "Cmcm", "share_of_atoms": 0.5, "formation_energy_eV_per_atom": -0.372, "structure_is_from": "the Materials Project"}, {"formula": "LaZn3Ga", "space_group": "I4mm", "share_of_atoms": 0.5, "formation_energy_eV_per_atom": -0.495, "structure_is_from": "Alexandria"}], "energy_above_that_mixture_meV_per_atom": 14}, "structure": {"cell": {"a": 4.323, "c": 10.376}, "sites": [["La", "2g", 0, 0.5, 0.2494], ["Zn", "1a", 0, 0, 0], ["Zn", "1b", 0.5, 0.5, 0], ["Zn", "1c", 0.5, 0.5, 0.5], ["Zn", "2g", 0, 0.5, 0.6321], ["Zn", "2g", 0, 0.5, 0.8716], ["Ga", "1d", 0, 0, 0.5]], "relaxed_in": "r²SCAN", "before_relaxation": {"source": "a calculated one from the Alexandria database", "space_group": "P-4m2", "cell": {"a": 4.408, "c": 10.236}, "sites": [["La", "2g", 0, 0.5, 0.2495], ["Zn", "1a", 0, 0, 0], ["Zn", "1b", 0.5, 0.5, 0], ["Zn", "1c", 0.5, 0.5, 0.5], ["Zn", "2g", 0, 0.5, 0.6325], ["Zn", "2g", 0, 0.5, 0.8729], ["Ga", "1d", 0, 0, 0.5]]}}, "notes_on_the_results": {"notes": ["The relaxed crystal is itself among the listed phases, one from Alexandria.", "No lower state came from starting with parallel or opposed spins."]}, "run_times": {"relaxation_and_ground_state": ["The learned potential PET-MAD, first guess at the structure, which DFT may not use (10 atoms): 11 s on 4 vCPUs (AMD EPYC).", "r²SCAN single point, 8 runs (10 atoms): from 13 s (192 k-points, light settings) to 42 s (192 k-points, spin-polarised, light settings) on 4 vCPUs (AMD EPYC), summing to 3.1 min.", "r²SCAN single point, 4 runs (20 atoms, spin-polarised, light settings): from 11 s (98 k-points) to 17 s (96 k-points) on 16 vCPUs (AMD EPYC), summing to 54 s.", "r²SCAN relaxation (10 atoms, 196 k-points, 6 steps): 28 s on 4 vCPUs (AMD EPYC).", "r²SCAN single point with band energies (10 atoms, 256 k-points, bands at 115 k-points): 15 s on 16 vCPUs (AMD EPYC).", "Together these used 34 vCPU-minutes."]}}